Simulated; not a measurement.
{"formula": "CaGa2O4", "space_group": "P2_1/c", "property": "point defect", "of": {"defect": "Mg on Ga's site", "site": ["Ga", "4e", 0.2356, 0.059, 0.3698]}, "method": {"name": "HSE06 supercell at one k-point, with the atoms held where r²SCAN left them after a search in PBEsol, and corrected for its size", "program": "VASP 6.6.1, with our DFT code for the band gap and the permittivities, and pydefect 0.10.1 for the correction", "known_error": "Only two deep acceptors' levels were checked, which were 0.06 and 0.13 eV deeper than measured."}, "notes": ["This Mg has no valence electron left to give once the defect's charge is −1, so at +1 the further holes are on the host's atoms. Only the nearest neighbours are listed, so longer bonds may be left out.", "The remaining notes are on the crystal's structure and ground state.", "The gap in r²SCAN is typically 20 to 30% too narrow, by our tests."], "caution": "Some of these results are doubtful; see the notes after them.", "values": {"host_band_gap_eV": 4.88, "stable_charges": [2, 1, -1], "transition_levels": [{"charges": "+2/+1", "above_valence_band_eV": 0.69, "below_conduction_band_eV": 4.2}, {"charges": "+1/-1", "above_valence_band_eV": 1.15, "below_conduction_band_eV": 3.74}]}, "structure": {"cell": {"a": 7.967, "b": 8.807, "c": 10.588, "beta": 94.86}, "sites": [["Ca", "4e", -0.0009, 0.2127, 0.1297], ["Ca", "4e", 0.4615, 0.236, 0.1468], ["Ga", "4e", 0.1749, 0.554, 0.1392], ["Ga", "4e", 0.2356, 0.059, 0.3698], ["Ga", "4e", 0.2898, 0.6096, 0.6177], ["Ga", "4e", 0.3011, 0.0951, 0.8907], ["O", "4e", 0.029, 0.5285, 0.825], ["O", "4e", 0.1362, 0.7426, 0.0702], ["O", "4e", 0.2085, 0.0703, 0.044], ["O", "4e", 0.2317, 0.2454, 0.2856], ["O", "4e", 0.2753, 0.0848, 0.5411], ["O", "4e", 0.2752, 0.587, 0.303], ["O", "4e", 0.3723, 0.5633, 0.7819], ["O", "4e", 0.4871, 0.6639, 0.5525]], "relaxed_in": "r²SCAN", "starting_structure": "a measured one from the Crystallography Open Database"}, "ground_state": {"method": "r²SCAN", "program": "our DFT code", "energy_above_hull_meV_per_atom": 1, "magnetic_order": "none"}, "notes_on_the_results": {"notes": ["Charges from +3 to −1 were calculated, in a supercell of 112 atoms whose images lie 11.9 Å apart. There, at one mean-value k-point, away from Γ, VASP relaxed 20 defect structures with PBEsol, and then, with r²SCAN, the best at each charge that the defect held. A relaxation stops, often at its first step in the second functional, once it is predicted to gain under 4 meV more in the first or 8 meV in the second, and that gain is counted. One that runs out of steps may have up to 50 meV left. The size correction (after Kumagai and Oba) uses a static permittivity of 9.2 to 11.5 by axis. Of three sites it is on the one that is lowest at a charge of −1, by 0.01 and 0.08 eV in PBEsol. Its other charges were started only there, and on another site its levels may differ. Of the four sites that Ga has, only three were calculated.", "VASP then ran HSE06 on four of the defect's structures and on the perfect cell, with the atoms held. Those are the states that were stable in r²SCAN or might become so, and the hybrid hasn't tested any other charge. The valence-band top is the perfect cell's highest level, moved by r²SCAN's step from its k-point to the true top, and the gap of 4.9 eV is HSE06's by our DFT code.", "As the Fermi level rises through the gap, the defect's charge goes from +2 to +1, then −1. (+2/+1) lies 0.69 eV above the valence-band top and 4.20 eV below the conduction-band bottom. (+1/−1) lies 1.15 eV above the valence-band top and 3.74 eV below the conduction-band bottom. It takes more than one electron at once (negative U), and there the charge 0 lies 0.20 eV higher.", "Counting from the valence-band top, the study from r²SCAN's energies, in the same gap, has (+2/+1) at 0.84 eV; (+1/0) at 0.93 eV; (0/−1) at 1.12 eV.", "At a charge of −1, it has 4 O at 1.93 to 1.96 Å, where Ga had 4 O at 1.83 to 1.87 Å. At a charge of +1, it has 5 O at 1.88 to 2.27 Å, where Ga had 4 O at 1.83 to 1.87 Å, and lies 0.9 Å off the site, and 2 O atoms have moved 0.8 to 0.9 Å off their sites, and two O have formed a bond of 1.48 Å. At a charge of +2, with one unpaired electron and 87% of the atoms' spin on two O, it has 5 O at 2.00 to 2.22 Å, where Ga had 4 O at 1.83 to 1.87 Å (of which 1 O is now 2.65 Å away), and lies 1.4 Å off the site, and 2 O atoms have moved 0.8 to 1.0 Å off their sites, and two O have formed a bond of 1.42 Å.", "At a charge of 0, HSE06 leaves a force of 1.2 eV/Å, net of any in the perfect cell, on an atom of a localised state that misses being stable by 0.20 eV, so that state might gain up to some tenths of an eV by relaxing.", "In the study in r²SCAN, the last hole at a charge of +2 is bound hardly more deeply, if at all, than one that traps itself in the perfect crystal, which gains 1.22 eV with its self-interaction avoided. So it may belong or pass to the host, and that charge may not be stable. HSE06 often makes so wide a gap too narrow, by a few tenths of an eV or, in the widest, by over 2 eV, so levels may lie further from one edge or both than is given, and one just inside the true gap may be missed.", "Another form of this crystal is 3 meV per atom lower, so this one may be unstable to a distortion that this supercell can't hold."]}, "run_times": {"this_property": ["Our DFT code, r²SCAN single point (56 atoms, 18 k-points): 14 s on 16 vCPUs (AMD EPYC).", "Our DFT code, HSE06 single point (56 atoms, 8 k-points): 2.6 min on 32 vCPUs (AMD EPYC).", "Our DFT code, r²SCAN single point with band energies (56 atoms, 36 k-points, bands at 4 k-points): 22 s on 16 vCPUs (AMD EPYC).", "Our DFT code, r²SCAN DFPT Γ-point phonons, permittivity and Born charges with their ground state (56 atoms, 18 k-points, further k-points of its own for the field's response): 12 min on 16 vCPUs (AMD EPYC).", "pydefect, finite-size charge corrections, 24 runs: 2 to 3 s each on 4 vCPUs (AMD EPYC), summing to 61 s.", "Its runs, timed or not, include those on the perfect crystal, and the semilocal search for the defect's structures."]}}